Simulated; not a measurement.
{"material": "Cu(001) on NiGe(111) (MnP structure)", "family": "metal films on silicides and a germanide", "design": {"metal": "Cu(001)", "substrate": "NiGe(111)"}, "interface": "Cu(001) on NiGe(111) (MnP structure)", "metal_structure": "fcc", "model": "A clean film on a clean face, at 0 K. It is strained to a common cell with at least six of its atoms to a layer, and never to a smaller one or a multiple of that, even where the two lattices match, so it usually meets the face at many different sites. The work of adhesion is the work to part them, or twice the metal's surface energy if that is less. The contact angle follows from it by the Young–Dupré equation.", "method": "r²SCAN+rVV10 with PAW at 450 eV, in the DFT code. The learned potential PET-MAD searched for the face's reconstruction and the film's placing, and DFT relaxed the lowest that it found, with the ceramic's lower half held and the film's outer layers rigid. There is no dipole correction. Each material's crystal and surface energy, and an insulator's band edges, were calculated once beforehand, and aren't among this design's timed runs.", "check_against_measurements": {"summary": "No measurement of wetting was found for these crystals, so the values are unchecked. On insulating oxides and halides, the same method's changes were 0.73 J/m² off, against 0.84 for predicting none.", "properties": {}}, "work_of_adhesion_J_per_m2": 2.77, "work_to_part_J_per_m2": 2.77, "work_to_part_before_sides_relax_J_per_m2": 3.01, "work_to_part_by_PET_MAD_J_per_m2": 2.26, "given_back_as_sides_relax_J_per_m2": {"film": 0.06, "ceramic": 0.17}, "contact_angle_degrees": 68, "metal_surface_energy_J_per_m2": 2.02, "ceramic_surface_energy_mean_of_both_faces_J_per_m2": 1.65, "first_layer_above_highest_ceramic_atom_angstrom": 1.78, "first_layer_to_nearest_ceramic_atom": {"Cu–Ge": {"least_angstrom": 2.35, "mean_angstrom": 2.44, "film_atoms": 13, "film_atoms_near_the_least": 13, "near_means_within_angstrom": 0.35}, "Cu–Ni": {"least_angstrom": 2.49, "mean_angstrom": 2.92, "film_atoms": 13, "film_atoms_near_the_least": 8, "near_means_within_angstrom": 0.35}}, "in_the_top_angstrom_of_a_cell_of_the_bare_face": "3 Ge", "area_angstrom2": 81.6, "film_principal_strains": [0.0062, -0.0161], "angle_as_laid_between_film_shortest_in_plane_bond_and_face_shortest_repeat_degrees": 36.7, "k_mesh": [3, 3, 1], "crystals": ["NiGe is indexed in Pnma, with a = 5.301 Å, b = 3.433 Å, c = 5.782 Å, as DFT relaxed it. It started from the Crystallography Open Database's entry 9008935, which PET-MAD relaxed first."], "structure_relaxed_by_PET_MAD": {"cell_angstrom": [[4.449, 6.46, 0.0], [-8.182, 6.46, 0.0], [0.0, 0.0, 27.178]], "elements": ["Ge", "Ge", "Ni", "Ni", "Ge", "Ge", "Ge", "Ge", "Ni", "Ni", "Ge", "Ge", "Ni", "Ni", "Ni", "Ni", "Ge", "Ge", "Ni", "Ni", "Ge", "Ge", "Ge", "Ge", "Ni", "Ni", "Ge", "Ge", "Ni", "Ni", "Ni", "Ni", "Ge", "Ge", "Ni", "Ni", "Ge", "Ge", "Ge", "Ge", "Ni", "Ni", "Ge", "Ge", "Ni", "Ni", "Ni", "Ni", "Ge", "Ge", "Ni", "Ni", "Ge", "Ge", "Ge", "Ge", "Ni", "Ni", "Ge", "Ge", "Ni", "Ni", "Ni", "Ni", "Cu", "Cu", "Cu", "Cu", "Cu", "Cu", "Cu", "Cu", "Cu", "Cu", "Cu", "Cu", "Cu", "Cu", "Cu", "Cu", "Cu", "Cu", "Cu", "Cu", "Cu", "Cu", "Cu", "Cu", "Cu", "Cu", "Cu", "Cu", "Cu", "Cu", "Cu", "Cu", "Cu", "Cu", "Cu", "Cu", "Cu", "Cu", "Cu", "Cu", "Cu", "Cu", "Cu", "Cu", "Cu", "Cu", "Cu", "Cu", "Cu", "Cu", "Cu", "Cu"], "positions_angstrom": [[0.499, 2.986, 5.5], [-1.367, 9.446, 5.5], [-1.172, 4.635, 5.874], [-3.039, 11.095, 5.874], [0.329, 6.414, 5.765], [-5.986, 6.414, 5.765], [2.953, 5.435, 5.924], [-3.363, 5.435, 5.924], [-0.063, 0.759, 6.163], [-1.93, 7.219, 6.163], [-3.851, 8.741, 6.201], [-1.985, 2.28, 6.201], [-6.076, 8.438, 6.999], [0.239, 8.438, 6.999], [1.155, 4.58, 7.229], [-5.161, 4.58, 7.229], [-1.139, 4.244, 8.124], [-3.005, 10.704, 8.124], [3.351, 5.814, 8.326], [-2.964, 5.814, 8.326], [0.335, 1.18, 8.425], [-1.531, 7.64, 8.425], [-5.253, 6.604, 8.519], [1.062, 6.604, 8.519], [-3.834, 8.442, 8.674], [-1.968, 1.981, 8.674], [-5.641, 9.999, 8.74], [-3.775, 3.539, 8.74], [0.274, 3.192, 9.642], [-1.592, 9.653, 9.642], [-0.708, 5.805, 9.914], [-7.023, 5.805, 9.914], [3.409, 5.411, 10.668], [-2.946, 5.465, 10.674], [-4.796, 6.928, 10.774], [1.55, 6.857, 10.748], [-3.399, 8.813, 10.971], [-1.54, 2.327, 10.957], [-6.893, 7.789, 11.464], [-0.556, 7.764, 11.449], [-5.682, 9.707, 11.076], [-3.833, 3.272, 11.086], [0.397, 4.584, 11.581], [-5.891, 4.604, 11.586], [-3.701, 10.666, 12.442], [-1.869, 4.224, 12.391], [-2.518, 7.106, 12.37], [-0.654, 0.584, 12.36], [-5.37, 6.552, 14.438], [1.104, 6.443, 14.393], [-7.126, 8.08, 14.005], [-0.722, 7.992, 14.102], [-5.745, 9.974, 14.104], [-3.831, 3.479, 13.917], [-1.119, 2.375, 13.95], [-2.904, 8.817, 14.069], [0.135, 4.303, 14.022], [-1.642, 10.739, 14.041], [-1.811, 5.809, 14.2], [-3.56, 12.244, 14.229], [2.209, 5.329, 12.761], [-4.136, 5.453, 12.817], [-4.794, 8.2, 12.919], [-2.953, 1.638, 12.837], [-3.446, 10.286, 16.102], [-1.954, 8.231, 16.281], [-0.403, 6.182, 16.249], [1.294, 4.168, 16.256], [-5.339, 8.572, 16.119], [-3.753, 6.568, 16.282], [-2.317, 4.526, 16.196], [-0.649, 2.682, 16.255], [-7.402, 7.12, 16.307], [-5.83, 5.182, 16.386], [0.034, 9.655, 16.223], [1.685, 7.812, 16.246], [-5.027, 12.243, 16.215], [-3.205, 11.893, 18.101], [-1.661, 9.914, 18.101], [-0.11, 7.936, 18.065], [1.448, 5.954, 18.058], [-5.164, 10.406, 18.035], [-3.651, 8.44, 18.05], [-2.08, 6.414, 18.092], [-0.518, 4.428, 18.065], [-7.133, 8.897, 18.078], [-5.596, 6.932, 18.095], [-4.055, 4.895, 18.099], [-2.528, 2.949, 18.081], [-0.992, 0.982, 18.084], [-3.399, 10.158, 19.898], [-1.853, 8.17, 19.898], [-0.307, 6.182, 19.898], [1.239, 4.194, 19.898], [-5.397, 8.667, 19.898], [-3.851, 6.679, 19.898], [-2.306, 4.691, 19.898], [-0.76, 2.703, 19.898], [-7.396, 7.176, 19.898], [-5.85, 5.188, 19.898], [0.145, 9.661, 19.898], [1.691, 7.673, 19.898], [-4.945, 12.145, 19.898], [-3.173, 11.897, 21.678], [-1.627, 9.909, 21.678], [-0.081, 7.921, 21.678], [1.465, 5.934, 21.678], [-5.171, 10.406, 21.678], [-3.625, 8.418, 21.678], [-2.079, 6.43, 21.678], [-0.533, 4.443, 21.678], [-7.169, 8.915, 21.678], [-5.624, 6.928, 21.678], [-4.078, 4.94, 21.678], [-2.532, 2.952, 21.678], [-0.986, 0.964, 21.678]]}, "structure_relaxed_by_DFT": {"cell_angstrom": [[4.449, 6.46, 0.0], [-8.182, 6.46, 0.0], [0.0, 0.0, 27.178]], "elements": ["Ge", "Ge", "Ni", "Ni", "Ge", "Ge", "Ge", "Ge", "Ni", "Ni", "Ge", "Ge", "Ni", "Ni", "Ni", "Ni", "Ge", "Ge", "Ni", "Ni", "Ge", "Ge", "Ge", "Ge", "Ni", "Ni", "Ge", "Ge", "Ni", "Ni", "Ni", "Ni", "Ge", "Ge", "Ni", "Ni", "Ge", "Ge", "Ge", "Ge", "Ni", "Ni", "Ge", "Ge", "Ni", "Ni", "Ni", "Ni", "Ge", "Ge", "Ni", "Ni", "Ge", "Ge", "Ge", "Ge", "Ni", "Ni", "Ge", "Ge", "Ni", "Ni", "Ni", "Ni", "Cu", "Cu", "Cu", "Cu", "Cu", "Cu", "Cu", "Cu", "Cu", "Cu", "Cu", "Cu", "Cu", "Cu", "Cu", "Cu", "Cu", "Cu", "Cu", "Cu", "Cu", "Cu", "Cu", "Cu", "Cu", "Cu", "Cu", "Cu", "Cu", "Cu", "Cu", "Cu", "Cu", "Cu", "Cu", "Cu", "Cu", "Cu", "Cu", "Cu", "Cu", "Cu", "Cu", "Cu", "Cu", "Cu", "Cu", "Cu", "Cu", "Cu", "Cu", "Cu"], "positions_angstrom": [[0.499, 2.986, 5.5], [-1.367, 9.446, 5.5], [-1.172, 4.635, 5.874], [-3.039, 11.095, 5.874], [0.329, 6.414, 5.765], [-5.986, 6.414, 5.765], [2.953, 5.435, 5.924], [-3.363, 5.435, 5.924], [-0.063, 0.759, 6.163], [-1.93, 7.219, 6.163], [-3.851, 8.741, 6.201], [-1.985, 2.28, 6.201], [-6.076, 8.438, 6.999], [0.239, 8.438, 6.999], [1.155, 4.58, 7.229], [-5.161, 4.58, 7.229], [-1.139, 4.244, 8.124], [-3.005, 10.704, 8.124], [3.351, 5.814, 8.326], [-2.964, 5.814, 8.326], [0.335, 1.18, 8.425], [-1.531, 7.64, 8.425], [-5.253, 6.604, 8.519], [1.062, 6.604, 8.519], [-3.834, 8.442, 8.674], [-1.968, 1.981, 8.674], [-5.641, 9.999, 8.74], [-3.775, 3.539, 8.74], [0.274, 3.192, 9.642], [-1.592, 9.653, 9.642], [-0.708, 5.805, 9.914], [-7.023, 5.805, 9.914], [3.414, 5.399, 10.663], [-2.948, 5.451, 10.663], [-4.78, 6.918, 10.766], [1.573, 6.852, 10.741], [-3.376, 8.795, 10.972], [-1.528, 2.323, 10.956], [-6.898, 7.79, 11.427], [-0.554, 7.77, 11.432], [-5.675, 9.708, 11.088], [-3.831, 3.276, 11.098], [0.398, 4.587, 11.563], [-5.901, 4.601, 11.577], [-3.704, 10.647, 12.446], [-1.862, 4.226, 12.385], [-2.499, 7.068, 12.36], [-0.641, 0.566, 12.353], [-5.367, 6.56, 14.419], [1.143, 6.44, 14.389], [-7.106, 8.097, 13.959], [-0.7, 8.0, 14.068], [-5.686, 9.977, 14.085], [-3.785, 3.486, 13.918], [-1.102, 2.383, 13.913], [-2.879, 8.807, 14.021], [0.182, 4.29, 13.968], [-1.624, 10.732, 14.007], [-1.772, 5.797, 14.184], [-3.53, 12.241, 14.216], [2.206, 5.317, 12.731], [-4.146, 5.433, 12.79], [-4.775, 8.193, 12.882], [-2.942, 1.639, 12.81], [-3.444, 10.23, 16.057], [-1.94, 8.195, 16.23], [-0.394, 6.174, 16.207], [1.271, 4.186, 16.2], [-5.389, 8.598, 16.116], [-3.804, 6.602, 16.263], [-2.346, 4.558, 16.171], [-0.668, 2.712, 16.213], [-7.411, 7.139, 16.26], [-5.855, 5.162, 16.335], [0.034, 9.624, 16.189], [1.696, 7.79, 16.235], [-5.01, 12.213, 16.169], [-3.216, 11.883, 18.036], [-1.672, 9.904, 18.034], [-0.121, 7.92, 18.012], [1.448, 5.949, 18.004], [-5.177, 10.395, 17.971], [-3.654, 8.434, 17.991], [-2.093, 6.398, 18.027], [-0.521, 4.43, 18.013], [-7.148, 8.899, 18.02], [-5.619, 6.925, 18.034], [-4.078, 4.891, 18.042], [-2.539, 2.952, 18.024], [-0.995, 0.976, 18.022], [-3.409, 10.15, 19.82], [-1.863, 8.162, 19.82], [-0.318, 6.175, 19.82], [1.228, 4.187, 19.82], [-5.408, 8.659, 19.82], [-3.862, 6.672, 19.82], [-2.316, 4.684, 19.82], [-0.77, 2.696, 19.82], [-7.406, 7.169, 19.82], [-5.86, 5.181, 19.82], [0.135, 9.653, 19.82], [1.681, 7.666, 19.82], [-4.955, 12.138, 19.82], [-3.183, 11.89, 21.601], [-1.637, 9.902, 21.601], [-0.091, 7.914, 21.601], [1.455, 5.926, 21.601], [-5.181, 10.399, 21.601], [-3.635, 8.411, 21.601], [-2.09, 6.423, 21.601], [-0.544, 4.436, 21.601], [-7.18, 8.908, 21.601], [-5.634, 6.92, 21.601], [-4.088, 4.932, 21.601], [-2.542, 2.945, 21.601], [-0.996, 0.957, 21.601]]}, "run_times": ["search of a film's placings with PET-MAD (116 atoms): 121 s on 16 vCPUs (AMD EPYC).", "r²SCAN+rVV10 relaxation of a slab, 5 runs (52 to 116 atoms): 33 to 363 s each on 16 vCPUs (AMD EPYC)."]}